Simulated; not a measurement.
{"formula": "Ba2Au4Zn3In", "space_group": "P-4m2", "property": "orbital make-up of the electronic states", "method": {"name": "r²SCAN, with Löwdin's projections of the states", "program": "our DFT code", "known_error": "In our tests on 61 crystals, our DFT code and VASP agreed within 0.05 eV on a centre and 1 point on a share nine times in ten, but another choice of orbitals often changes a share by 10 to 60% of itself, and typically moves a centre by 0.1 eV, or by 0.3 for an early metal's d and 0.7 for a metal's p."}, "notes": ["Our DFT code projects the states on free atoms' orbitals, made orthogonal by Löwdin's method, and our own script averages over energy, so counts and shares are approximate.", "A shell's centre is the mean energy of the middle 80% of its filled states, over all its element's atoms, and its marks are the means around their 10% and 90% points. Its count includes its share of the bonds, so a formally empty shell has one too.", "In our tests against measurement (in arXiv:1505.05245 and arXiv:2007.11150), r²SCAN put the d states of Zn and Cd 1.6 to 3.2 eV too high.", "Energies are from the Fermi level, and states are counted down to −12 eV, or −17 for Ba 5p, Zn 3d, In 5s and In 5p. A shell may have gaps between its marks, so its centre is a mean and needn't be a level. Weight in a distant band can pull a mark far out, and the centre too.", "Densities of states are of both spins, and are converged to about 5%, except beside narrow peaks and in dips. Those at the Fermi level are averaged over about 0.1 eV, so beside a steep edge they take in its tail.", "The empty d shell of Ba is projected on for the shares, and not for the counts.", "The d shell of Ba is wide enough to take in part of the neighbours' states, so its weight at the Fermi level can be too high.", "These states are calculated without spin–orbit coupling, which would split Au 5d, Ba 5p and In 5p."], "caution": "Some of these results are doubtful; see the notes after them.", "structure": {"cell": {"a": 4.756, "c": 10.43}, "sites": [["Ba", "2g", 0, 0.5, 0.2373], ["Au", "1a", 0, 0, 0], ["Au", "1b", 0.5, 0.5, 0], ["Au", "2g", 0, 0.5, 0.6353], ["Zn", "1c", 0.5, 0.5, 0.5], ["Zn", "2g", 0, 0.5, 0.8864], ["In", "1d", 0, 0, 0.5]], "relaxed_in": "r²SCAN", "starting_structure": "a calculated one from the Alexandria database"}, "values": {"filled_shells": {"Ba 5p": {"electrons_per_atom": 6.0, "centre_eV": -13.77, "lower_mark_eV": -13.9, "upper_mark_eV": -13.4}, "Au 5d": {"electrons_per_atom": 9.8, "centre_eV": -4.69, "lower_mark_eV": -5.9, "upper_mark_eV": -3.9}, "Zn 3d": {"electrons_per_atom": 10.0, "centre_eV": -7.45, "lower_mark_eV": -7.6, "upper_mark_eV": -6.9}, "In 5s": {"electrons_per_atom": 1.6, "centre_eV": -5.4, "lower_mark_eV": -8.0, "upper_mark_eV": -1.7}, "In 5p": {"electrons_per_atom": 2.8, "centre_eV": -2.65, "lower_mark_eV": -6.7, "upper_mark_eV": -0.2}}, "states_at_the_fermi_level_per_eV_per_atom": 0.45, "mean_states_per_eV_per_atom_in_ranges_from_the_fermi_level": {"−1.5 to 0 eV": 0.33, "−0.3 to 0 eV": 0.45, "0 to 0.3 eV": 0.43, "0 to 1.5 eV": 0.48}, "shares_at_the_fermi_level_percent": {"Ba 5d": 28, "In 5p": 22, "Au 5d": 5, "In 5s": 1, "the rest": 44}, "states_at_the_fermi_level_per_eV_per_atom_of_its_element": {"Ba 5d": 0.61, "Au 5d": 0.055, "Zn 3d": 0.005, "In 5s": 0.037, "In 5p": 0.98}}, "ground_state": {"method": "r²SCAN", "program": "our DFT code", "energy_above_hull_meV_per_atom": 21, "magnetic_order": "none"}, "notes_on_the_results": {"notes": ["Within 1.5 eV of the Fermi level the density of states, per eV and atom and averaged over about 0.1 eV, is highest (0.59) at +0.85 eV. Within 1.5 eV of the Fermi level it is lowest (0.20) at −1.35 eV.", "The rest of the states lies in shells that aren't named, such as most elements' outer s, or in no orbital, as between the atoms. At the Fermi level it is so large that the named shells are a poor description. Most metals' empty p shells aren't projected on, so their neighbours' counts and shares take in part of that weight."]}, "run_times": {"this_property": ["Our DFT code, r²SCAN single point with density of states, 2 runs (10 atoms, 256 k-points, 1,372-point k-mesh for the density of states): 38 s each on 16 vCPUs (AMD EPYC).", "Of these, the runs added for the analysis of the shells (methods run: r²SCAN) used 10 vCPU-minutes.", "Of these, the runs added for the analysis of the Fermi level (methods run: r²SCAN) used 10 vCPU-minutes.", "A calculation may also rest on runs that weren't added for it."]}}